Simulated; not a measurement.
{"formula": "PrTl", "space_group": "Pm-3m", "property": "optical response and colour of a metal", "method": {"name": "r²SCAN", "program": "our DFT code", "known_error": "In our tests on 21 metals, its reflectance near 633 nm missed the measured one by 4 percentage points in the median, but by 19 to 28 in copper, TiN and AuAl₂, and in an earlier test by 38 in VN."}, "notes": ["The spectrum is that of independent particles, without local fields or spin–orbit coupling. The free electrons' damping isn't calculated, but taken as 0.1 eV. The transitions between bands are smeared by 0.1 eV, and their lifetimes, which would smooth peaks and dips, are left out.", "A reflectance is a flat surface's at normal incidence, and the colour is that of its mirror reflection in daylight. They and ε are means over polarisations. The film is free-standing and has that mean ε, and the sunlight is AM1.5G. The sphere is far smaller than the wavelength, and a value for a range is a mean over photon energy. The dip is the lowest clear local minimum from 390 to 750 nm, and its place is only rough.", "The 4f electrons of Pr are held in the core, so every transition from or to them is missing.", "The lowest plasmon is taken as the first energy at which ε₁ rises through zero with an ε₂ under 2, or under 5 if that zero is sharp. The strongest peak of energy loss can lie far higher.", "The remaining notes are on the crystal's structure and ground state.", "Pr is calculated as trivalent, with its 4f electrons held in the core, so their moment and levels are left out. Its PAW file is pslibrary's, regenerated with an added f projector that was set by agreement with VASP.", "The ground state's values with spin–orbit coupling are our DFT code's without it, plus the changes that VASP finds in r²SCAN, since our DFT code can't add it with our PAW files that hold 4f electrons in the core."], "structure": {"cell": {"a": 3.917}, "sites": [["Pr", "1a", 0, 0, 0], ["Tl", "1b", 0.5, 0.5, 0.5]], "relaxed_in": "r²SCAN", "starting_structure": "a calculated one from the Materials Project"}, "values": {"unscreened_plasma_energy_of_free_electrons_eV": 3.51, "lowest_plasmon_eV": 4.15, "interband_onset_eV": null, "width_of_clear_window_above_plasmon_eV": 0.0, "reflectance_percent": {"450 nm": 60, "550 nm": 62, "633 nm": 61, "650 nm": 61}, "permittivity_at_633_nm": {"ε1": -5.1, "ε2": 25}, "dip_in_reflectance": {"wavelength_nm": 390, "reflectance_percent": 47}, "interband_ε2": {"0.5 eV": 23, "0.75 eV": 36, "1 eV": 50, "1.25 eV": 45, "1.5 eV": 34, "2 eV": 25, "3 eV": 10, "5 eV": 9.8}, "plasmonic_quality_−ε1/ε2_at_633_nm": 0.2, "colour_CIELAB": {"L*": 83, "a*": -2, "b*": 2, "C*": 3}, "sunlight_absorbed_by_an_opaque_piece_percent": 38, "daylight_through_a_10_nm_film_percent": 20, "absorption_of_a_small_sphere_in_water_um2_per_um3": {"400 to 700 nm": 17, "700 to 1350 nm": 3.7}, "mean_interband_ε2_from_800_to_2500_nm": 40}, "ground_state": {"method": "r²SCAN", "program": "our DFT code", "energy_above_hull_meV_per_atom": 0, "magnetic_order_without_4f_moments": "none"}, "notes_on_the_results": {"notes": ["The mean ε₁ first rises through zero at 0.45 eV, but with an ε₂ of 31 that is too damped to count as a plasmon. The lowest zero that is sharp, or has little loss, is the plasmon at 4.15 eV.", "Up to 8 eV, the mean ε₂ of the transitions between bands has local peaks of 54 at 1.1 eV, 15 at 3.3 eV and 11 at 4.9 eV. It is already over 1 at 0.3 eV, the lowest energy that is looked at, so no onset is given. It is over 1 at the plasmon, so no clear window, in which it would stay under 1, opens there.", "Between 0.5 and 5 eV, a small sphere of it in water absorbs with its most prominent peak at 3.91 eV, where its cross-section for each volume is 100 μm² per μm³ and ε is −3.1 + 4.2i. The sphere's plasmon needs ε₁ near −3.5 and a small ε₂."]}, "run_times": {"this_property": ["Our DFT code, r²SCAN single point with independent-particle optics (2 atoms, 11×11×11 k-mesh, 23 empty bands): 19 s on 4 vCPUs (AMD EPYC)."]}}